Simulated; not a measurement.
{"formula": "Ti4Ge3Si", "space_group": "P2_1/m", "property": "relaxed structure and formation energy", "method": {"name": "r²SCAN", "program": "dft", "known_error": "On alloys and other crystals with few anions or none in our tests, it missed measured formation enthalpies by 0.05 eV per atom and volumes by 1.5% on average. Its competing phases and elements may have used one too. Put on one zero, their energies agreed within 0.13 meV per atom in nine of ten, but about one magnetic run in fifty ended in another state."}, "notes": ["A learned potential took the relaxation's first steps, and DFT finished it. No distortion of lower symmetry was looked for, except any that an order of spins or orbitals brings, so the crystal may be unstable against one.", "The hull is built from a list of measured and predicted phases of these elements, in the same method. Most of those were relaxed by a learned potential and then loosely by DFT, which in a few left the potential's cell as it was.", "In our tests the cohesive energies of 22 transition metals missed by 0.4 eV per atom on average, and a compound carries its elements' errors in proportion.", "The states at the Fermi level are averaged over about 0.1 eV.", "A label such as Ti1 counts that element's sites, in the structure's order.", "The formation energy is relative to ω-Ti (lower in r²SCAN than its usual form), diamond Ge and diamond Si.", "Our list of phases has no other structure of this formula, so none was compared."], "structure": {"cell": {"a": 5.078, "b": 3.701, "c": 13.306, "beta": 90.22}, "sites": [["Ti", "2e", 0.1244, 0.25, 0.3367], ["Ti", "2e", 0.1334, 0.25, 0.8349], ["Ti", "2e", 0.3629, 0.25, 0.5926], ["Ti", "2e", 0.3672, 0.25, 0.0892], ["Ge", "2e", 0.6518, 0.25, 0.7735], ["Ge", "2e", 0.8376, 0.25, 0.5248], ["Ge", "2e", 0.8414, 0.25, 0.0261], ["Si", "2e", 0.6491, 0.25, 0.2731]], "relaxed_in": "r²SCAN", "before_relaxation": {"source": "an ordered model of a disordered alloy, made by putting other elements into a structure from the Materials Project or the Crystallography Open Database and relaxing it with the learned potential PET-OMat", "space_group": "P2_1/m", "cell": {"a": 5.081, "b": 3.733, "c": 13.409, "beta": 90.09}, "sites": [["Ti", "2e", 0.1227, 0.25, 0.3387], ["Ti", "2e", 0.1377, 0.25, 0.8371], ["Ti", "2e", 0.361, 0.25, 0.595], ["Ti", "2e", 0.3659, 0.25, 0.0908], ["Ge", "2e", 0.6572, 0.25, 0.7725], ["Ge", "2e", 0.8344, 0.25, 0.5239], ["Ge", "2e", 0.8397, 0.25, 0.0248], ["Si", "2e", 0.6493, 0.25, 0.2718]]}}, "values": {"formation_energy_eV_per_atom": -0.664, "energy_above_hull_meV_per_atom": 32, "cohesive_energy_eV_per_atom": 5.04, "band_gap_eV": 0.0, "states_at_fermi_level_per_eV_per_atom": 0.22, "unenhanced_sommerfeld_coefficient_mJ_per_K2_per_mol_of_atoms": 0.53, "density_g_per_cm3": 5.81, "volume_Å3_per_atom": 15.63, "magnetic_order": "none", "dimensions_of_bonding": 3, "is_polar": false, "nearest_neighbours_Å": {"Ge–Si": 2.48, "Ge–Ge": 2.55, "Ti–Ge": 2.55, "Ti–Si": 2.56}, "neighbours": {"Ti1": "2 Si at 2.56 and 2.80 Å, 5 Ge (4 at 2.62 and 1 at 2.90 Å) and 6 Ti (2 at 3.21, 2 at 3.23 and 2 at 3.33 Å)", "Ti2 and Ti3": "5 Ge at 2.58 to 2.95 Å, 2 Si at 2.57 to 2.59 Å and 7 Ti at 3.21 to 3.43 Å", "Ti4": "6 Ge at 2.55 to 2.80 Å, 1 Si at 2.83 Å and 6 Ti (2 at 3.29, 2 at 3.30 and 2 at 3.31 Å)", "Ge1": "2 Si at 2.48 Å and 7 Ti at 2.58 to 2.81 Å", "Ge2 and Ge3": "2 Ge at 2.55 to 2.57 Å and 7 Ti at 2.55 to 2.95 Å", "Si": "2 Ge at 2.48 Å and 7 Ti at 2.56 to 2.83 Å"}, "shortest_distances_of_other_pairs_Å": {"Si–Si": 3.7}, "lowest_mixture_of_other_formulas": [{"formula": "Ti5Ge4", "space_group": "Pnma", "share_of_atoms": 0.675, "formation_energy_eV_per_atom": -0.737, "structure_is_from": "the Materials Project"}, {"formula": "TiSi", "space_group": "Pnma", "share_of_atoms": 0.25, "formation_energy_eV_per_atom": -0.796, "structure_is_from": "the Materials Project"}, {"formula": "Ge", "share_of_atoms": 0.075}], "energy_above_that_mixture_meV_per_atom": 32}, "notes_on_the_results": {"notes": ["No lower state came from starting with parallel spins.", "It has no gap, as the valence and conduction bands overlap, by at least 0.39 eV."]}, "run_times": {"relaxation_and_ground_state": ["The learned potential PET-MAD, first guess at the structure, which DFT may not use (16 atoms): 15 s on 4 vCPUs (AMD EPYC).", "r²SCAN single point, 2 runs (16 atoms): 19 s (40 k-points, spin-polarised) and 21 s (140 k-points, light settings) on 4 vCPUs (AMD EPYC).", "r²SCAN single point, 3 runs (16 atoms): from 9 s to 10 s (both of those: 140 k-points, spin-polarised, light settings) on 16 vCPUs (AMD EPYC), summing to 29 s.", "r²SCAN relaxation (16 atoms, 140 k-points, 6 steps): 14 s on 16 vCPUs (AMD EPYC).", "r²SCAN single point with band energies, 3 runs (16 atoms, 168 k-points): from 8 s (bands at 45 k-points) to 28 s (bands at 258 k-points) on 16 vCPUs (AMD EPYC), summing to 46 s.", "Together these used 27 vCPU-minutes."]}}